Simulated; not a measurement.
{"formula": "BaSnO3", "space_group": "Pm-3m", "property": "sound speeds, the Debye temperature, and rough estimates of the thermal conductivity", "method": {"name": "Christoffel's equation for sound, starting from the crystal as relaxed in vdW-DF2", "program": "VASP 6.6.1", "run_in": "vdW-DF2", "by_quantity": ["Debye temperature, longitudinal speed of sound, transverse speed of sound: vdW-DF2, from the elastic constants"], "in_general": "The elastic constants, from strained cells in the ground state's own method, give the speeds and the Debye temperature. Cahill's model gives the conductivity of a glass, and Slack's formula a rough one for the crystal, with no scattering calculated and the anharmonicity guessed from Poisson's ratio. In our test on 51 measured crystals, with r²SCAN's elastic constants, Slack's was typically off by a factor of 2.6, either way. The ground state's own program gives the stresses. Our own scripts fit the elastic constants to them, and apply the published formulas."}, "values": {"longitudinal_sound_speed_of_a_polycrystal_in_km/s": 5.87, "shear_sound_speed_of_a_polycrystal_in_km/s": 3.53, "Debye_mean_of_the_sound_speeds_in_km/s": 3.9, "highest_sound_speed_in_any_direction_in_km/s": 5.93, "lowest_sound_speed_in_any_direction_in_km/s": 3.41, "acoustic_impedance_of_a_polycrystal_in_MRayl": 38.4, "Debye_temperature_from_the_elastic_constants_in_K": 467, "least_lattice_thermal_conductivity_at_300_K_by_Cahill's_model_in_W/(m_K)": 1.01, "lattice_thermal_conductivity_at_300_K_by_Slack's_formula_in_W/(m_K)": null}, "structure": {"cell": {"a": 4.255}, "sites": [["Ba", "1a", 0, 0, 0], ["Sn", "1b", 0.5, 0.5, 0.5], ["O", "3c", 0, 0.5, 0.5]], "relaxed_in": "vdW-DF2", "starting_structure": "a measured one from the Crystallography Open Database"}, "notes_on_the_results": {"notes": ["Sound, from the elastic constants by VASP's vdW-DF2: in a polycrystal 5.87 km/s lengthwise and 3.53 in shear, from a bulk modulus of 117 GPa, a shear modulus of 81.7 GPa and a density of 6.55 g/cm³. Its acoustic impedance is 38.4 MRayl.", "The three waves' speeds in km/s are 5.77, 3.61 and 3.61 along a. Over all directions they range from 3.41 to 5.93.", "Debye temperature: 467 K, from a mean speed of 3.90 km/s, which is over the single crystal's directions and weights the slowest waves most.", "Cahill's model gives 1.01 W/(m K) at 300 K for the conductivity that its lattice would have as a glass, which is roughly the least that it could have.", "In vdW-DF2 it is a metal, whose electrons carry and scatter heat, so Slack's estimate is left out."]}, "run_times": {"this_calculation": ["The learned potential PET-OMat, finite-difference Hessian to precondition DFT's relaxation, 2 runs (5 atoms): 1 s each on 4 vCPUs (AMD EPYC).", "VASP, vdW-DF2 relaxation in a fixed cell for the elastic constants, 2 runs (5 atoms, 16×16×16 k-mesh, 1 step): 2.7 to 2.8 min each on 16 vCPUs (AMD EPYC).", "Together these used 87 vCPU-minutes."]}}